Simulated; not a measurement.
{"formula": "BaGa(BO3)F2", "space_group": "P6_3/m", "property": "large polarons", "method": {"name": "r²SCAN, by Fröhlich's model and Feynman's solution of it, from the band masses, the Born charges and the vibrations at Γ", "program": "dft", "known_error": "In our tests on six simple semiconductors and halides, the electrons' coupling lay within 20% of the value that follows from measurements in five (listed by Devreese, arXiv:cond-mat/0004497) and was half of it in CuCl (whose measured phonon we took from memory), and holes, edges of d or f bands and compounds of Pb, Bi or Po weren't tested."}, "notes": ["Masses are in electron masses, at the polar phonons' energy from each band edge, and α is the Fröhlich coupling. The model leaves out short-range forces, which can trap a carrier whatever its α.", "The remaining notes are on the crystal's structure and ground state.", "The gap in r²SCAN is typically 20 to 30% too narrow, by our tests."], "caution": "Some of these results are doubtful; see the notes after them.", "values": {"electron_frohlich_coupling": 3.18, "electron_polaron_binding_meV": 156, "electron_polaron_mass_m_e": 0.98, "hole_frohlich_coupling": 10.3, "hole_polaron_binding_meV": null, "hole_polaron_mass_m_e": null, "mean_longitudinal_polar_phonon_meV": 47}, "structure": {"cell": {"a": 4.894, "c": 9.579}, "sites": [["Ba", "2b", 0, 0, 0], ["Ga", "2c", "1/3", "2/3", 0.25], ["B", "2d", "2/3", "1/3", 0.25], ["O", "6h", 0.3753, 0.0652, 0.25], ["F", "4f", "1/3", "2/3", 0.0457]], "relaxed_in": "r²SCAN", "starting_structure": "a measured one from the Crystallography Open Database"}, "ground_state": {"method": "r²SCAN", "program": "dft", "energy_above_hull_meV_per_atom": 0, "magnetic_order": "none"}, "notes_on_the_results": {"notes": ["ε∞ is 2.83 and ε₀ is 9.61, and 1/ε∞ − 1/ε₀, as a mean over directions, is 0.250. The longitudinal polar modes that screen most lie between 18 and 166 meV. One mean stands for them only roughly.", "Electrons, at Γ: the conductivity mass is 0.50, and α uses ⟨√m⟩² = 0.50. Summed over the polar modes, α is 3.18, and with a mean phonon of 47 meV the length √(ħ/2mω) is 12.8 Å. The polaron is bound by 156 meV, and its mass is 0.98.", "Holes, at H: the conductivity mass is 3.8, and α uses ⟨√m⟩² = 5.0, over 2 bands. Summed over the polar modes, α is 10.25, and with a mean phonon of 46 meV the length √(ħ/2mω) is 4.1 Å. The polaron is bound by 650 meV, and its mass is 2100. With the band's anisotropy, the coupling is taken to add to the polaron's mass as α = 13.89 would in a round band. The bands' mixing, which is left out, would make the polaron heavier. By direction and band, the masses run from about 2.2 to 200 or more, so one mass stands for them only roughly. The polaron's binding and mass count as no value, since so strongly coupled a carrier may well trap itself and hop, which a large polaron's model doesn't describe."]}, "run_times": {"this_property": ["r²SCAN DFPT Γ-point phonons, permittivity and Born charges with their ground state (16 atoms, 75 k-points, 75-point k-mesh for the density and further k-points of its own for the field's response): 20 s on 16 vCPUs (AMD EPYC).", "r²SCAN single point with band energies, 2 runs (16 atoms, 75 k-points): 6 s (bands at 1 k-point) and 14 s (bands at 49 k-points) on 4 vCPUs (AMD EPYC).", "r²SCAN single point with band energies (16 atoms, 75 k-points, bands at 71 k-points): 7 s on 16 vCPUs (AMD EPYC).", "Together these used 8.5 vCPU-minutes."]}}